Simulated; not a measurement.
{"formula": "SrTi(PO4)2", "space_group": "C2/c", "property": "surface energy and band edges", "of": {"face": "(1 0 0)", "termination": "half a plane of Sr, with O at 0.71 Å beneath it as cut"}, "method": {"name": "r²SCAN on a slab, with HSE06 for the band edges that are marked so", "program": "dft", "known_error": "In our tests on ten faces, ionisation energies were on average 0.4 eV off in HSE06 and 0.8 in r²SCAN, and up to 1.1 and 1.7 too low (MgO), and seven faces' affinities 0.3 and 0.4 eV off on average, and up to 0.9 and 1.2; the surface energy is untested."}, "notes": ["The band edges are the crystal's own, and leave out the face's states in the gap.", "The cut leaves half of one plane on each side, and a face that ends in a whole plane can have very different values.", "The cut breaks 18.9 Sr–O (2.63 to 2.70 Å) bonds per nm², for the two new faces together.", "The slab is bare and stoichiometric. A learned potential (PET-OMat) chose its cut and starting positions, from which r²SCAN relaxed it, with its middle held. A reconstruction may have been missed.", "The remaining notes are on the crystal's structure and ground state.", "In a wide-gap oxide of Ti, V, Nb, Ta, Mo or W, the gap in r²SCAN is typically 0 to 15% below the measured edge of absorption, by our tests."], "structure": {"cell": {"a": 16.503, "b": 5.186, "c": 8.154, "beta": 116.66}, "sites": [["Sr", "4e", 0, 0.6839, 0.25], ["Ti", "4c", 0.25, 0.25, 0], ["P", "8f", 0.1422, 0.2375, 0.256], ["O", "8f", 0.0483, 0.2825, 0.1036], ["O", "8f", 0.1455, 0.0227, 0.8525], ["O", "8f", 0.1653, 0.4591, 0.3986], ["O", "8f", 0.2164, 0.2307, 0.1917]], "relaxed_in": "r²SCAN", "starting_structure": "a measured one from the Crystallography Open Database", "slab": {"atoms": 72, "thickness_A": 22.1, "surface_cell": {"a": 5.19, "b": 8.15, "gamma": 90.0}}}, "values": {"surface_energy_J_per_m2": 0.82, "ionisation_energy_eV": 4.88, "electron_affinity_eV": 1.65, "ionisation_energy_hse06_eV": 5.7, "electron_affinity_hse06_eV": 1.16, "gap_at_face_eV": 3.08, "filled_surface_states_above_valence_top_eV": 0.15, "tensile_surface_stress_averaged_over_directions_N_per_m": -1.1, "outer_atoms_move_out_from_slab_middle_A": {"Sr": -0.34}}, "ground_state": {"method": "r²SCAN", "program": "dft", "energy_above_hull_meV_per_atom": 0, "magnetic_order": "none"}, "run_times": {"this_property": ["The learned potential PET-OMat, first guess at the structure, which DFT may not use (24 atoms): 12 s on 4 vCPUs (AMD EPYC).", "The learned potential PET-OMat, screening and relaxations of candidate slabs, 3 runs (at most 128 atoms): from 3.1 min (1 face) to 16 min (15 faces) on 16 vCPUs, summing to 25 min.", "r²SCAN relaxation in a fixed cell (96 atoms, 4 k-points, cell with vacuum, 8 steps): 6 s on one H100 GPU.", "r²SCAN relaxation in a fixed cell, 7 runs (cell with vacuum): from 32 s (48 atoms, 8 k-points, 7 steps) to 2.9 min (144 atoms, 4 k-points, 9 steps) on 16 vCPUs (AMD EPYC), summing to 11 min.", "r²SCAN single point, 15 runs: from 10 s (48 atoms, 24 k-points) to 1.9 min (144 atoms, 8 k-points, cell with vacuum) on 16 vCPUs (AMD EPYC), summing to 12 min.", "r²SCAN single point, 2 runs (24 atoms): 9 s (48 k-points) and 15 s (54 k-points) on 4 vCPUs (AMD EPYC).", "r²SCAN single point with band energies, 4 runs (cell with vacuum): from 63 s (72 atoms, 12 k-points, bands at 29 k-points) to 4.3 min (144 atoms, 8 k-points, bands at 18 k-points) on 16 vCPUs (AMD EPYC), summing to 11 min.", "r²SCAN single point with band energies, 2 runs (24 atoms, bands at 1 k-point): 10 s (16 k-points) and 14 s (36 k-points) on 4 vCPUs (AMD EPYC).", "HSE06 single point (24 atoms, 16 k-points): 13 s on 16 vCPUs (AMD EPYC).", "HSE06 single point, 3 runs (96 atoms, cell with vacuum): from 18 min (3 k-points) to 2.0 h (4 k-points) on 32 vCPUs (AMD EPYC), summing to 2.9 h.", "HSE06 single point (48 atoms, 6 k-points, cell with vacuum): 12 min on 16 vCPUs (AMD EPYC).", "Together these used 112 vCPU-hours and 6 s of an H100.", "These runs were for 4 cuts of its faces together."]}}